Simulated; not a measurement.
{"formula": "CaCuSi4O10", "space_group": "P4/ncc", "property": "lattice thermal conductivity", "of": {"temperature_K": 600}, "method": {"name": "the phonons' Boltzmann equation with three-phonon, four-phonon and isotope scattering but none by spins, and wave-like tunnelling between branches, on forces from r²SCAN", "program": "The DFT code, phono3py 4.13 and FourPhonon 1.3, with our own scripts for the force constants", "known_error": "In our tests near 300 K, some in PBEsol, crystals that were too anharmonic for this method or had imaginary modes came out at 0.3 to 4 times the measured value."}, "notes": ["The forces are those of the ferromagnetic state that was calculated, at 0 K. Heat that the spins carry is left out, and so is their scattering of phonons. That scattering would lower the lattice's part, above all where the spins are disordered. In our test at 300 K, MnF₂, MnO and MnTe, and NiO and Fe₂O₃ with a U, came out at 0.7 to 1.4 times their measured conductivities, but Cr₂O₃ at 3.4 times.", "An element's sites are numbered in the order in which the structure lists them.", "Wavevectors q are in the reciprocal axes of the conventional cell.", "The remaining notes are on the crystal's structure and ground state.", "r²SCAN can choose the wrong magnetic order, or give one to a crystal that really has none."], "caution": "Some of these results are doubtful; see the notes after them.", "values": {"conductivity_W_per_m_K": null}, "structure": {"origin_choice": 2, "cell": {"a": 7.306, "c": 15.155}, "sites": [["Ca", "4b", 0.75, 0.25, 0], ["Cu", "4c", 0.25, 0.25, 0.082], ["Si", "16g", 0.0022, 0.0731, 0.3531], ["O", "8f", 0.5391, 0.4609, 0.25], ["O", "16g", 0.003, 0.7072, 0.6258], ["O", "16g", 0.0068, 0.1486, 0.0816]], "relaxed_in": "r²SCAN", "starting_structure": "a measured one from the Crystallography Open Database"}, "ground_state": {"method": "r²SCAN", "program": "dft", "energy_above_hull_meV_per_atom": 12, "magnetic_order": "ferromagnetic", "kind_of_order_is_decided_in_this_method": false}, "notes_on_the_results": {"notes": ["The conductivity isn't settled, since the calculation gives its phonons a mean width of 10.4% of their frequencies, which is too wide for the method, whose limit is 8%. That width may be the method's error, since the crystal has stiff bonds, with phonons up to 1288 cm⁻¹, and where such bonds swing, as in a molecular ion, this method can overstate four-phonon scattering. Without four-phonon scattering, whose calculated rates are unsure once they are so high, the mean width would be 4.7%. The fitted force constants give no imaginary phonon.", "The solution itself came to 1.50 W/(m K), as a mean over directions. That and the figures below may be far off, and count as no values. In our tests, crystals that were too anharmonic mostly came out at 0.4 to 0.9 times their measured conductivities, but CuI at 4 times. The force constants were fitted to the forces in 22 randomly displaced supercells, with Born charges found by perturbation theory with PBEsol+U, on the crystal as relaxed in that, with a U of 7 eV on Cu.", "By direction, the solution came to 1.74 W/(m K) in the plane of a and b, and 1.02 along c.", "The heat capacity is 2.82 MJ/(m³ K). In displacements as large as classical thermal motion's, the cubic forces are 19% of the harmonic ones. The strongest bonds set that figure, which says little of a loosely held atom. Over all the modes, most of which carry little heat, the phonons' widths are on average 10.4% of their frequencies, and would be 4.7% without four-phonon scattering. Four-phonon collisions make 36% of the scattering of those that carry the heat.", "Half of the heat is carried by phonons below 172 cm⁻¹, and nine tenths below 665, in a spectrum that reaches 1288 and whose widest gap runs from 798 to 968. Half is carried by free paths of over 0.67 nm, in modes that hold 6.6% of the heat capacity. Half is carried by phonons that are faster than 2.1 km/s, and half by those that live longer than 0.33 ps. These medians follow whichever modes still carry the heat, so more scattering can raise them.", "By frequency, in steps of 100 cm⁻¹ from zero, the shares of the heat are 30, 25, 15, 10, 4, 3, 6 and 4%, with 4% above 800. By branch, counted from the lowest at each wavevector, the first 6 carry 8, 5, 4, 1, 1 and 1%, and the other 186 together 80%.", "These are the 8 modes with the largest shares of the heat on this mesh of 75 wavevectors, each with its number of equivalent wavevectors, its frequency, speed and lifetime, and their joint share: branch 1 at q = (1/5, 0, 0), ×4, 28 cm⁻¹, 2.9 km/s, 4.1 ps, 4.0%; branch 3 at q = (1/5, 1/5, 1/3), ×8, 56 cm⁻¹, 3.4 km/s, 1.9 ps, 3.8%; branch 13 at q = (2/5, 1/5, 1/3), ×16, 96 cm⁻¹, 3.4 km/s, 0.78 ps, 2.5%; branch 2 at q = (1/5, 0, 0), ×4, 42 cm⁻¹, 4.4 km/s, 0.83 ps, 2.0%; branch 1 at q = (1/5, 1/5, 0), ×4, 40 cm⁻¹, 3.0 km/s, 2.0 ps, 1.9%; branch 14 at q = (2/5, 1/5, 1/3), ×16, 102 cm⁻¹, 3.7 km/s, 0.38 ps, 1.4%; branch 2 at q = (1/5, 1/5, 1/3), ×8, 47 cm⁻¹, 2.6 km/s, 1.2 ps, 1.4%; branch 5 at q = (0, 0, 1/3), ×2, 47 cm⁻¹, 6.1 km/s, 0.76 ps, 1.3%. The modes nearest Γ also stand for the longer waves that the mesh misses, so their shares, and those of the lowest frequencies, depend on the mesh. The four-phonon rates are sampled at random, so the lifetime and share of a mode that is scattered mostly that way can be far off.", "It would be 37% higher without four-phonon scattering, 1% higher with one isotope of each element, and the same by relaxation times. Tunnelling between modes gives 69% of it, or 1.0 W/(m K), which is left out of the shares of the heat above. Our own correction for the longest sound waves, which phono3py's mesh samples poorly, gives 2% of the conductivity. In grains of 100 nm, whose walls scatter every phonon, it is 1.49 W/(m K), or 99% as much. Of the heat in those grains, tunnelling aside, half is carried below 176 cm⁻¹ and nine tenths below 670, and the lowest three branches carry 15%. With the bulk crystal's tunnelling, the conductivity within such a grain is 1.73 W/(m K) along a, 1.73 along b and 1.01 along c. Tunnelling isn't calculated again for the mean values without four-phonon scattering, with one isotope of each element and in grains, but is held at 1.0 W/(m K).", "By the fitted force constants, the lowest optical mode at Γ is 47 cm⁻¹, moving the atoms mostly perpendicular to c, with 49% of its kinetic energy on O (18% on O2 and 16% on O3), 32% on Si and 14% on Cu; and the lowest mode of the waves that double the cell, at Z, is 29 cm⁻¹, moving the atoms mostly perpendicular to c, with 45% of its kinetic energy on O (18% on O2 and 16% on O3), 31% on Si and 15% on Cu. Under 40 cm⁻¹ the fit can be off by tens of cm⁻¹, and can hide a weak instability.", "At 600 K its phonons are strongly damped. Heat then also shifts their frequencies, which is left out, and can change the value by a third or more. The widths and the four-phonon share may be too high, and the conductivity too low, since the crystal has stiff bonds, with phonons up to 1288 cm⁻¹, and where such bonds swing, as in a molecular ion, this method can overstate four-phonon scattering.", "A separate calculation of its harmonic spectrum, by frozen waves, found no imaginary mode at its own wavevectors.", "The remaining notes are on the crystal's structure and ground state.", "The magnetic order is undecided, since the lowest states are too close to rank with confidence.", "Without a U, the gap in r²SCAN of a compound with moments on an open d shell can be several times too narrow."]}, "run_times": {"this_property": ["Drawing of randomly displaced supercells: 8 s on 4 vCPUs (AMD EPYC).", "r²SCAN single point, 26 runs (spin-polarised): from 34 s (192 atoms, 2 k-points) to 3.0 min (320 atoms, 3 k-points) on 16 vCPUs (AMD EPYC), summing to 40 min.", "PBEsol+U single point, 3 runs (64 atoms, spin-polarised): from 18 s (16 k-points) to 28 s (75 k-points) on 16 vCPUs (AMD EPYC), summing to 65 s.", "PBEsol+U search for the lowest filling of the orbitals (64 atoms, 4 k-points, spin-polarised, light settings): 6.0 min on 4 vCPUs (AMD EPYC).", "PBEsol+U relaxation (64 atoms, 16 k-points, spin-polarised, 6 steps): 44 s on 16 vCPUs (AMD EPYC).", "PBEsol+U single point with band energies, 2 runs (64 atoms, 75 k-points, spin-polarised): 44 s (bands at 14 k-points) and 48 s (bands at 16 k-points) on 16 vCPUs (AMD EPYC).", "PBEsol+U DFPT permittivity and Born charges with their ground state (64 atoms, 16 k-points, spin-polarised): 14 min on 16 vCPUs (AMD EPYC).", "phono3py and FourPhonon, phonon Boltzmann transport with three-phonon scattering and randomly sampled four-phonon processes, after a fit of force constants to given forces (64 atoms, 75 three-phonon q-points): 9.3 min on 16 vCPUs (AMD EPYC).", "Together these used 18 vCPU-hours."]}}